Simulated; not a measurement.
{"formula": "LiSrCuF6", "space_group": "P312", "property": "Bader charges", "method": {"name": "r²SCAN, with Bader's analysis of the density", "program": "our DFT code", "known_error": "In our tests on over 100 crystals, our DFT code's and VASP's mean charges of an element differed by 0.01 e in the median, and by about 0.3 e at most, in perchlorates, where our DFT code's match a calculation with all the electrons."}, "notes": ["A Bader charge is not an oxidation state: in a salt it's usually smaller, and in an alloy it also counts how the atoms share the space.", "Our own script averages the atoms' charges, and gives any maximum of the density on a bond between two like atoms of a non-metal or metalloid to those atoms.", "The remaining notes are on the crystal's structure and ground state.", "r²SCAN can choose the wrong magnetic order, or give one to a crystal that really has none."], "caution": "The crystal's structure or ground state is in some doubt; see the notes after the results.", "structure": {"cell": {"a": 5.111, "c": 5.21}, "sites": [["Li", "1a", 0, 0, 0], ["Sr", "1d", "1/3", "2/3", 0.5], ["Cu", "1e", "2/3", "1/3", 0], ["F", "6l", 0.3505, 0.0449, 0.7927]], "relaxed_in": "r²SCAN", "starting_structure": "a calculated one from the Alexandria database"}, "values": {"mean_charges_e": {"Li": 0.92, "Sr": 1.76, "Cu": 1.76, "F": -0.74}, "mean_basin_volumes_Å3": {"Li": 2.9, "Sr": 17.5, "Cu": 7.0, "F": 15.0}}, "ground_state": {"method": "r²SCAN", "program": "our DFT code", "energy_above_hull_meV_per_atom": 0, "magnetic_order": "ferromagnetic", "kind_of_order_is_decided_in_this_method": false}, "notes_on_the_results": {"notes": ["The remaining notes are on the crystal's structure and ground state.", "The magnetic order is undecided, since the lowest states are too close to rank with confidence.", "The gap depends on the order: in r²SCAN and on the same k-points, another state, with opposed spins and no net moment, has a gap that is 0.08 eV wider.", "Without a U, the gap in r²SCAN of a compound with moments on an open d shell can be several times too narrow."]}, "run_times": {"this_property": ["Our DFT code, r²SCAN single point with Bader charges (9 atoms, 8×8×8 k-mesh, spin-polarised): 94 s on 4 vCPUs (Intel Xeon)."]}}